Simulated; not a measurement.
{"formula": "Cs3AcNp2O9", "space_group": "P-3m1", "property": "electric field gradients and quadrupole couplings", "method": {"name": "r²SCAN+U (U = 1 eV on Np)", "program": "dft", "known_error": "In our tests on 74 crystals, none a known magnet or with a U, 83 quadrupole couplings lay typically 10% from the measured ones, but small ones can be far off, and in four salts with nearly degenerate d orbitals Fe's Mössbauer splittings were mostly 1.6 to 3 times too large."}, "notes": ["The gradients are for atoms at rest. Vzz is the tensor's principal value of largest size. A coupling is the size of eQVzz/h, for the isotope's tabulated quadrupole moment Q (Stone, IAEA, INDC(NDS)-0833, 2021). A site's number counts its element's sites in the structure's order.", "Spin–orbit coupling is left out, which can move the gradients at and beside Np. In our tests it moved some heavy elements' by next to nothing, and Bi's in Bi₂Se₃ by over half.", "We haven't compared a gradient at Ac with measurement, so the known error doesn't cover it.", "The gradients are those of the magnetic state, whose order, uneven filling of the orbitals or slight distortion can give a site a gradient or an asymmetry that the structure's symmetry forbids. Where it makes a site's atoms differ, the largest is given. An NQR line leaves out the hyperfine field of that order, which would split it.", "The remaining notes are on the crystal's structure and ground state.", "The ground state's moments on neptunium are the spins alone, without the orbital moments that spin–orbit coupling brings. The real moments on neptunium, and their order, may be quite different, or they may vanish.", "With spin–orbit coupling a gap in r²SCAN+U is usually too narrow, so it needn't be nearer the real one than the gap without.", "r²SCAN+U can choose the wrong magnetic order, or give one to a crystal that really has none."], "caution": "The crystal's structure or ground state is in some doubt; see the notes after the results.", "values": {"sites": {"Cs1": {"Vzz_1e21_V_per_m2": 5.16, "asymmetry": 0.0, "isotope": "133Cs", "quadrupole_coupling_size_MHz": 0.428, "highest_NQR_line_MHz": 0.092}, "Cs2": {"Vzz_1e21_V_per_m2": -2.45, "asymmetry": 0.0, "isotope": "133Cs", "quadrupole_coupling_size_MHz": 0.203, "highest_NQR_line_MHz": 0.043}, "Ac": {"Vzz_1e21_V_per_m2": -8.42, "asymmetry": 0.0}, "Np": {"Vzz_1e21_V_per_m2": null}, "O1": {"Vzz_1e21_V_per_m2": 5.61, "asymmetry": 0.04, "Vzz_axis": "towards a neighbouring Np", "isotope": "17O", "quadrupole_coupling_size_MHz": 3.47, "highest_NQR_line_MHz": 1.04}, "O2": {"Vzz_1e21_V_per_m2": 2.71, "asymmetry": 0.08, "Vzz_axis": "towards a neighbouring Np", "isotope": "17O", "quadrupole_coupling_size_MHz": 1.68, "highest_NQR_line_MHz": 0.503}}}, "structure": {"cell": {"a": 6.328, "c": 7.768}, "sites": [["Cs", "1a", 0, 0, 0], ["Cs", "2d", "1/3", "2/3", 0.336], ["Ac", "1b", 0, 0, 0.5], ["Np", "2d", "1/3", "2/3", 0.8452], ["O", "3e", 0.5, 0, 0], ["O", "6i", 0.1843, 0.8157, 0.6931]], "relaxed_in": "r²SCAN+U (U = 1 eV on Np)", "starting_structure": "a calculated one from the Alexandria database"}, "ground_state": {"method": "r²SCAN+U", "program": "dft", "energy_above_hull_meV_per_atom": 45, "magnetic_order": "antiferromagnetic"}, "notes_on_the_results": {"notes": ["In 10²¹ V/m², Vzz comes out as +10.8 (asymmetry 0.00) at Np. That isn't given as a value, since the f shell may be partly filled, and this calculation can't be relied on for which of its orbitals are filled.", "By Löwdin's projections, O1's p orbital along the axis of Vzz holds 1.45 electrons, and the two across it 1.64 each on average; O2's p orbital along the axis of Vzz holds 1.49 electrons, and the two across it 1.61 each on average. These counts move charge from anions to cations, so they compare only between sites with like neighbours, and to about 0.03 electron. In our tests an imbalance of under 0.2 electron followed the gradient poorly.", "The remaining notes are on the crystal's structure and ground state.", "The electrons with a U may settle in several states, and this is the lowest that a search found in this cell."]}, "run_times": {"this_property": ["r²SCAN+U single point with electric field gradients (15 atoms, 144 k-points, spin-polarised): 3.3 min on 4 vCPUs (Intel Xeon).", "r²SCAN+U single point (15 atoms, 144 k-points, spin-polarised): 3.5 min on 4 vCPUs (Intel Xeon).", "Together these used 27 vCPU-minutes."]}}